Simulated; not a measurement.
{"film": "amorphous In–Ga–Zn oxide (In:Ga:Zn = 1:4:1)", "defect": "a doubly ionised oxygen vacancy", "series": "Oxygen vacancies in whole cells of amorphous In–Ga–Zn oxides, from film to film", "method": "Plane-wave PAW DFT in our DFT code, at the one k-point (¼, ¼, ¼) and at the film's own fixed lattice. r²SCAN found the structures, with the middle of a smooth cutoff at 330 eV in the searches and then at 540 eV. HSE06, DD-PBE0 and HISS are single points at those structures, at 510 eV. DD-PBE0 has 1/ε∞ = 0.294 of exact exchange, by the film's calculated ε∞, and HISS is a double range-separated hybrid. An even number of electrons was relaxed without spin, and then tested for a lower magnetic state in r²SCAN, but not in the hybrids. \"HSE06, relaxed\" has each structure converged again in HSE06. The search alone was at the k-point (½, ½, ½). A site is named by the metals about its O in the perfect film. A vacancy's site is the O's place that is left over when all O are matched to those by the least movement. The vacancy was relaxed at every O, and again with each near O halfway into it. Further starts came from a learned potential, which relaxed nine hard shakes at every O, and annealed the 16 lowest sites for 16 ps at up to 900 K. The neutral vacancy was relaxed at every O and about the lowest ionised forms, with metals drawn together, but had no anneal of its own, which may raise the level. A neutral form counts only if it keeps its electrons, though one that gives them to the conduction band may lie lower. A minimum or a hop wasn't kept if its atoms that move over 0.5 Å (16 or more, for a neutral form) form a chain across the cell, and so join their own images. A glass can relax for good when it's disturbed. So at low or limiting minima the defect was undone and the film relaxed, and any gain of over 0.05 eV was added back there, and at each minimum that is nearer to that film than to the first. That test can miss a gain, so a low site may still owe some of its depth to one. It can also find a gain that a form hadn't taken, which puts that form too high. A vacancy's O was put back in its own place and in other holes, 24 of them for the lowest sites. A minimum's chain across the cell was counted from the first film. But once the search had ended, up to two refused minima of charge +2 were tested further, if they lay over 0.05 eV under the lowest and had no chain as counted from a film that had relaxed for good. Each was kept if it stayed that low after more tests for a gain, and also after allowing for its change against plain vacancies in a cell four times as large. A gain that those tests found was also added back at any kept minimum that is nearer to its film than to every earlier one. The table's energies are r²SCAN single points at 540 eV on the search's structures. An O's lowest minimum may also be one that the search for hops came upon, and the low sites were searched hardest. The cell's lowest were relaxed again at 540 eV. A linear fit of ours, of the hybrids' energies to interatomic distances, then picked any further minima of charge +2 that a hybrid might put under the lowest, and up to three of those were converged too. One was passed over if it lay in another relaxed film, or if its own or a neighbour's undoing showed a gain in r²SCAN, or by that fit one of over half its depth in a hybrid. No value is the fit's. A formation energy has the Fermi level at the same method's conduction edge, with the atoms at rest, counts O from ½O₂ and H from ½H₂, and has Kumagai and Oba's correction for a charge's images, as the mean over the cell's converged structures at that charge. The level is the Fermi level at which the lowest forms that were found at the two charges tie, wherever they lie in the cell. It's counted from that edge, so one in the gap is negative. Lengths, charges and harmonic wavenumbers are r²SCAN's. In, Ga and Zn count as bonded to O within 2.65, 2.35 and 2.5 Å, and to H within 2.45, 2.2 and 2.25. A bond to O is broken or made if it passes that by 0.15 Å on both sides.", "film's_making": "The film is modelled by 8 cubic, periodic and stoichiometric cells of 174 atoms, with no surface and no hydrogen of their own. A learned potential cooled each from a melt, at 10 K/ps from 1,900 to 700 K, at no pressure. r²SCAN relaxed the cells to zero pressure, though a cube keeps a shear stress of about 1 GPa, and aged them: it put a vacancy (neutral, and +2) or a proton at each O, or a hydride beside each metal atom, relaxed, undid that and relaxed again, and kept any form that was over 0.04 eV lower with no O–O or metal–metal bond. A wider search can still find lower ones. A sputtered or ALD film isn't made so, and its structure may differ.", "known_errors": "In six cells of different compositions, r²SCAN's search for the ionised vacancy went on with more starts at every O, about 65% more hops and a longer anneal at 1,000 K, which lowered the lowest site in two, by 0.05 and 0.15 eV (2 and 10% of the long-range barrier). None of those cells was of lowered density. A minimum that is nearer to several relaxed films than to the first takes the greatest of their gains, which may be too much. At the search's own sites every method takes r²SCAN's gain, which the lowest has in about a third of the cells. Some of a site's depth in a hybrid may be a gain of the film's that r²SCAN lacks. The remaining tests were of defects at single sites in such films. Forms in five compositions were relaxed again in cells eight times as large, in r²SCAN at the lower cutoff and with no new search. Some bare vacancies then gave their electrons to the band, and fell by 0.4 to 1.5 eV (30% of r²SCAN's gap or more), so the small cell can hold forms that a film wouldn't. They were all three neutral ones whose filled level lay within 0.3 eV of the conduction edge, three of 13 from there to 0.7, and seven of nine at +1 within 0.6, but none of 13 deeper forms. With electrons kept at the defect, 39 levels moved by 0.05 eV (root mean square; 4% of that gap), and 81 formation energies by 0.06, but 20 others, in which more than five atoms move over 0.5 Å, by 0.18 (15%). At the same structures, 16 r²SCAN levels differed in VASP by 0.04 eV, and 40 formation energies by 0.07 (root mean squares; 3 and 5% of the gap). From each method's conduction edge, 29 levels lay on average 0.57 eV higher in r²SCAN than in the RPA with G₀W₀'s edge, and 0.40 higher in HSE06 (19 and 14% of G₀W₀'s gap). DD-PBE0's and HISS's differed from the RPA's by 2 and 5% of it (root mean squares), though their gaps are 17% wider.", "lab_check": "We found no measured thermodynamic level or formation energy of this defect in an amorphous film, so those and their trends with composition are unchecked. In crystalline ZnO, each method makes the vacancy deep, with no stable +1 charge, as is observed. Its filled level's depth there was 32% (1.0 eV) less than its absorption peak's energy in HSE06, which misses our bar of 0.8 eV, and 9 to 11% less in DD-PBE0 and HISS. With no bar set, 53 neutral vacancies' filled levels in amorphous InGaZnO₄ were compared with the mean optical depths of states in two sorts of transistor, which were put down to vacancies only by comparison with DFT. On average HSE06's were 17 and 31% too shallow, DD-PBE0's 36 and 13% too deep, and HISS's within 15%. HSE06's gap of amorphous InGaZnO₄ is 21% under measured ones, and DD-PBE0's and HISS's are 8 to 9% over.", "cell": {"name": "cell 2", "atoms": "In12 Ga48 Zn12 O102", "side_Å": 12.82, "film's_density_g/cm³": 5.53, "defects_per_cm³": "5e+20"}, "table_in_r²SCAN": {"columns": "the O that was taken out and its metals; after a plain relaxation, the O whose place is vacant, the furthest move of an atom in Å and the energy; and the energy of the lowest minimum that was found with the first O's place vacant. Energies are in eV, over the table's lowest.", "rows": ["72 Ga3 72 1.4 0.72 0.16", "73 Ga2Zn 73 0.8 2.51 2.51", "74 In2Ga 74 1.1 1.40 0.92", "75 InGa2 75 1.0 2.30 1.70", "76 Ga2Zn 76 1.1 2.36 2.36", "77 InGa2 77 1.4 1.56 1.56", "78 Ga3 78 0.8 3.42 3.42", "79 InGa2 79 0.7 2.23 1.83", "80 Ga2Zn 80 0.6 1.40 1.36", "81 In2Ga 81 0.8 1.78 1.78", "82 InGa2Zn 82 1.3 1.71 1.71", "83 In2Ga 83 0.7 1.72 1.72", "84 Ga3 84 1.2 1.70 1.70", "85 Ga3 85 1.1 0.65 0.22", "86 InGa2 86 0.9 1.07 1.07", "87 InGa2 87 0.9 1.63 1.35", "88 InGa2 88 1.2 1.06 0.79", "89 InGa2 75 1.9 1.73 none", "90 Ga3 90 1.2 0.29 0.00", "91 In2Zn2 91 0.8 2.10 1.86", "92 InGa2 92 0.6 0.74 0.74", "93 Ga2Zn 93 1.1 0.85 0.48", "94 Ga2Zn 94 1.1 0.66 0.36", "95 Ga3 85 1.6 1.69 1.72", "96 In3 96 0.8 1.83 1.20", "97 In2Ga 97 0.4 0.51 0.51", "98 Ga3Zn 98 1.0 1.89 1.66", "99 In2Ga2 99 0.9 1.78 1.51", "100 Ga2Zn 100 1.0 1.08 1.08", "101 InGa2Zn 101 1.5 0.44 0.05", "102 InGa2 102 1.1 1.53 1.53", "103 Ga2Zn 103 1.4 2.12 1.99", "104 Ga2Zn 165 1.7 1.63 2.20", "105 Ga4 105 1.0 0.05 0.05", "106 Ga2Zn 106 0.9 1.51 1.41", "107 Ga2Zn 93 1.5 1.46 0.69", "108 Ga2Zn 136 1.7 1.48 1.90", "109 InGa2 109 1.5 1.73 1.22", "110 InGa2 110 0.5 0.85 0.85", "111 Ga3Zn 111 0.8 1.98 1.62", "112 Ga3 86 2.4 1.07 1.87", "113 In2Ga 113 1.1 1.98 1.92", "114 InGa2 114 0.5 2.51 2.51", "115 In2Ga 115 0.7 1.50 1.50", "116 InGa2 101 2.4 0.44 3.00", "117 GaZn2 117 0.8 1.19 0.82", "118 Ga2Zn 101 1.8 1.48 2.78", "119 InGaZn 97 2.4 0.51 1.54", "120 Ga2Zn 120 0.9 2.23 2.23", "121 Ga2Zn2 121 1.3 1.71 1.70", "122 InGaZn2 122 0.9 1.37 1.37", "123 GaZn3 123 0.6 1.78 1.78", "124 Ga4 124 0.7 1.16 1.16", "125 In2GaZn 125 0.9 2.25 2.12", "126 Ga3 126 1.4 0.71 0.71", "128 In2GaZn 128 0.6 2.53 2.53", "129 Ga2Zn2 129 1.2 2.12 2.12", "130 Ga3 105 2.3 0.05 0.56", "131 InGa 131 1.0 1.36 0.40", "132 InGa2 132 1.3 2.10 2.00", "133 In2Ga2 133 0.6 1.83 1.80", "134 Ga2Zn2 134 0.8 1.27 1.27", "135 InGa3 97 2.5 0.51 none", "136 Ga3 117 1.9 1.15 1.48", "137 InGa3 105 1.9 0.10 none", "138 Ga3 138 1.1 1.10 1.10", "139 Ga3 139 1.1 2.07 2.07", "140 Ga2Zn 140 0.8 1.40 1.36", "141 InGaZn2 141 0.7 3.33 2.95", "142 Ga3 142 0.8 2.10 0.22", "143 InGa2 105 2.7 0.05 2.54", "144 Ga2Zn 144 0.8 1.93 1.46", "145 Ga2Zn 145 0.8 1.48 1.48", "146 InGa2 146 0.9 3.27 3.06", "147 In2Ga2 147 0.6 1.39 1.39", "148 Ga2Zn 148 1.6 0.38 0.13", "149 Ga3 85 1.9 1.72 2.57", "150 Ga4 150 0.5 1.09 1.09", "151 InGa2 151 0.6 2.02 1.93", "152 Ga2Zn2 152 0.6 2.80 2.37", "153 InGa2 105 2.6 0.05 1.61", "154 InGa2 154 0.5 1.31 1.31", "155 Ga2Zn 148 1.5 0.70 0.67", "156 Ga2Zn 156 0.9 1.53 1.53", "157 In2Ga 157 1.1 0.50 0.50", "158 Ga3 158 0.9 1.20 1.20", "159 Ga3 159 0.8 0.92 0.51", "160 InGaZn2 160 1.1 2.41 2.27", "161 Ga3 101 2.3 0.44 none", "162 InGa2 162 1.3 1.34 1.02", "163 InGa2Zn 163 0.4 1.15 1.15", "164 Ga3 105 2.9 0.62 1.82", "165 InGa2 165 0.8 1.75 1.63", "166 Ga3 166 0.8 2.02 1.24", "167 InGa2 157 2.7 0.50 2.20", "168 InGaZn 97 3.2 0.51 2.79", "169 GaZn2 169 1.2 0.80 0.29", "170 Ga4 105 2.2 0.05 0.69", "171 Ga3 171 1.1 0.75 0.75", "172 InGa2Zn 172 1.2 1.22 1.22", "173 Ga3Zn 101 2.3 0.96 none"], "after_a_plain_relaxation": {"mean_eV": 1.4, "standard_deviation_eV": 0.74, "mean_by_metals_eV": {"Ga4": "0.59 at 4 sites", "InGa2Zn": "1.13 at 4 sites", "Ga3": "1.22 at 20 sites", "In2Ga": "1.34 at 7 sites", "InGa2": "1.44 at 22 sites", "Ga2Zn": "1.48 at 19 sites", "Ga3Zn": "1.61 at 3 sites", "In2Ga2": "1.67 at 3 sites", "Ga2Zn2": "1.97 at 4 sites", "InGaZn2": "2.37 at 3 sites"}}}, "O_whose_plain_relaxation_failed_or_spanned_the_cell": {"Ga3": 1}, "cell's_gap_eV": {"r²SCAN": 1.83, "HSE06": 2.99, "DD-PBE0": 4.13, "HISS": 3.94, "HSE06, relaxed": 3.02}, "lowest_at_charge_+2": [{"site": "O 90 (Ga3)", "its_metals_in_the_perfect_film_(and_how_many_O_each_has)": "Ga at 1.80 Å (4 O), Ga at 1.84 Å (4 O), Ga at 2.05 Å (6 O)", "film's_change": {"furthest_move": "O by 1.34 Å", "move_over_0.5_Å": "5 O, 2 Ga and 2 Zn", "bonds_broken": "1 Ga–O and 3 Zn–O", "bonds_made": "4 Ga–O and 3 Zn–O"}, "atoms_within_3.5_Å_xyz": "O 0.48 -1.02 1.47; Ga 1.07 -2.06 0.06; Ga -2.16 0.53 -0.74; Ga 1.28 0.48 2.14; O -2.34 -1.11 0.07; O -1.08 1.14 -2.10; O 0.79 -1.76 -1.85; O 2.13 1.62 0.90; O 2.69 -1.11 -0.24; O -2.28 2.10 0.23; O -0.10 1.51 2.81; O -0.41 -3.22 0.65; O 0.55 3.05 -1.16; In 1.13 1.75 -2.60; Ga -0.64 -2.30 2.38; Ga 3.42 0.50 0.19", "formation_energy_eV": {"r²SCAN": 2.73, "HSE06": 3.0, "DD-PBE0": 4.0, "HISS": 4.1, "HSE06, relaxed": 3.06}}, {"site": "O 105 (Ga4)", "its_metals_in_the_perfect_film_(and_how_many_O_each_has)": "Ga at 1.95 Å (5 O), Ga at 1.97 Å (6 O), Ga at 2.09 Å (5 O), Ga at 2.12 Å (5 O)", "film's_change": {"furthest_move": "O by 1.17 Å", "move_over_0.5_Å": "2 O, 1 In and 2 Zn", "bonds_broken": "1 In–O, 1 Ga–O and 2 Zn–O", "bonds_made": "1 In–O, 1 Ga–O and 2 Zn–O"}, "atoms_within_3.5_Å_xyz": "Ga -1.09 0.28 1.71; O -0.28 1.85 0.95; O -1.97 -0.64 0.40; Ga -1.00 -1.58 -0.98; O 0.68 -1.29 -1.76; Ga 2.18 -0.61 -0.76; Ga 0.60 2.24 -0.68; O 2.07 1.18 -1.15; O -0.01 -1.00 2.45; O -1.81 -0.09 -2.03; O 2.29 -1.21 0.97; O -0.21 -2.96 0.06; Ga -2.97 0.52 -0.74; O -0.47 2.35 -2.22; In 1.79 0.01 2.76; Ga 0.02 -2.79 1.93; O 2.49 1.65 1.70", "formation_energy_eV": {"r²SCAN": 2.78, "HSE06": 2.91, "DD-PBE0": 3.87, "HISS": 3.78, "HSE06, relaxed": 2.98}}, {"site": "O 105 (Ga4)", "its_metals_in_the_perfect_film_(and_how_many_O_each_has)": "Ga at 1.95 Å (5 O), Ga at 1.97 Å (6 O), Ga at 2.09 Å (5 O), Ga at 2.12 Å (5 O)", "film's_change": {"furthest_move": "In by 1.01 Å", "move_over_0.5_Å": "1 In, 3 O and 1 Ga", "bonds_broken": "2 In–O and 2 Ga–O", "bonds_made": "1 In–O and 3 Ga–O"}, "atoms_within_3.5_Å_xyz": "O -1.50 -1.06 0.56; Ga -1.10 -1.44 -1.16; Ga -1.39 0.46 1.59; O -0.23 1.93 1.06; O 0.64 -1.35 -1.72; Ga 2.13 -0.65 -0.69; Ga 0.63 2.26 -0.59; O 2.06 1.14 -1.11; O 2.19 -1.18 1.07; O -0.28 -0.76 2.72; O -2.04 -0.02 -2.03; Ga -0.44 -2.29 1.72; O -0.41 2.22 -2.14; O 0.19 -3.24 0.35; In 1.61 0.03 2.84; O -2.88 1.51 0.51; O 2.46 1.62 1.79", "formation_energy_eV": {"r²SCAN": 2.84, "HSE06": 2.99, "DD-PBE0": 3.96, "HISS": 3.88, "HSE06, relaxed": 3.04}}, {"site": "O 105 (Ga4)", "its_metals_in_the_perfect_film_(and_how_many_O_each_has)": "Ga at 1.95 Å (5 O), Ga at 1.97 Å (6 O), Ga at 2.09 Å (5 O), Ga at 2.12 Å (5 O)", "film's_change": {"furthest_move": "O by 1.20 Å", "move_over_0.5_Å": "5 O, 1 In and 1 Zn", "bonds_broken": "1 In–O, 2 Ga–O and 2 Zn–O", "bonds_made": "2 In–O, 1 Ga–O and 3 Zn–O"}, "atoms_within_3.5_Å_xyz": "Ga -1.07 0.31 1.70; O -1.96 -0.60 0.38; O -0.27 1.88 0.96; Ga -1.05 -1.54 -1.03; O 0.68 -1.29 -1.73; Ga 2.21 -0.62 -0.74; Ga 0.63 2.25 -0.65; O 0.02 -0.99 2.36; O 2.08 1.17 -1.14; O -1.85 -0.03 -2.07; O 2.37 -1.27 0.97; O -0.38 -2.99 -0.02; Ga -2.97 0.58 -0.74; O -0.46 2.38 -2.18; In 1.85 -0.04 2.73; Ga 0.00 -2.75 1.84; O 2.47 1.64 1.67", "formation_energy_eV": {"r²SCAN": 2.88, "HSE06": 2.96, "DD-PBE0": 3.89, "HISS": 3.7, "HSE06, relaxed": 3.02}, "notes": ["The fit picked this site."]}], "lowest_at_charge_0,_from_222_starts": [{"site": "O 131 (InGa)", "trapped_electrons": {"of_the_highest_filled_level": "Ga with 3 O has 23% (and gains 0.63 e), In with 4 O has 18% (and gains 0.52 e)", "closest_of_those_metals": "Ga–In at 2.67 Å, against 3.26 in the perfect film"}, "film's_change": {"furthest_move": "In by 0.40 Å", "bonds_made": "1 Zn–O"}, "atoms_within_3.5_Å_xyz": "Ga -0.83 1.29 0.60; In -1.00 -1.34 0.20; O 0.28 -2.26 -1.28; O 1.08 0.64 -2.34; O 0.08 2.69 -0.25; Ga 1.41 -1.11 -2.12; O -0.23 1.54 2.40; Zn 1.60 2.17 -1.27; O -2.01 -0.44 -2.24; O -2.16 -0.83 2.25; O 0.00 -2.89 1.67; O -2.63 1.86 0.92", "formation_energy_eV": {"r²SCAN": 2.9, "HSE06": 2.68, "DD-PBE0": 2.75, "HISS": 3.03, "HSE06, relaxed": 2.68}}, {"site": "O 114 (InGa2)", "trapped_electrons": {"of_the_highest_filled_level": "In with 4 O has 20% (and gains 0.63 e), Ga with 3 O has 19% (and gains 0.54 e)", "closest_of_those_metals": "In–Ga at 2.61 Å, against 3.24 in the perfect film"}, "film's_change": {"furthest_move": "Ga by 0.48 Å", "bonds_broken": "1 Ga–O", "bonds_made": "1 Zn–O"}, "atoms_within_3.5_Å_xyz": "Ga -0.89 -0.85 -0.85; In 1.63 -1.03 -0.18; O -2.12 0.30 -0.09; Ga -1.51 1.42 1.30; O -1.34 -2.57 -0.17; O -0.94 0.62 2.85; O -1.43 -0.99 -2.60; O 1.07 2.32 -1.82; O 1.43 -1.89 2.09; O 3.08 0.05 0.97; O -1.16 3.07 0.57; O 2.64 -0.35 -2.02; O 1.69 2.68 1.33", "formation_energy_eV": {"r²SCAN": 3.02, "HSE06": 2.74, "DD-PBE0": 2.77, "HISS": 2.95, "HSE06, relaxed": 2.74}}], "level_(+2/0)_from_the_conduction_edge_eV": {"r²SCAN": 0.08, "HSE06": -0.12, "DD-PBE0": -0.56, "HISS": -0.38, "HSE06, relaxed": -0.15}, "methods_agree_on_its_sign": false, "notes": ["In the search, the defect was undone at 53 minima of charge +2, and the film gained under 0.05 eV at each.", "Of the minima that the fit picked, 1 was converged and kept."], "run_times": ["rough r²SCAN relaxations of a search, in our DFT code, 129 runs (173 atoms): 410 to 2,468 s each on 4 vCPUs (AMD EPYC, Intel Xeon).", "relaxations with a learned potential, and not DFT, 2 runs (173 atoms): 92 to 100 s each on one shared H100.", "anneals by molecular dynamics, and relaxations with a learned potential, and not DFT, 2 runs (173 atoms): 340 to 343 s each on one shared H100.", "r²SCAN single points at the search's sites, with the search for lower states, in our DFT code, 7 runs (173 atoms): 28 to 148 s each on one H100.", "r²SCAN relaxation and single point, in our DFT code, 11 runs (173 to 174 atoms): 178 to 851 s each on 8 vCPUs (AMD EPYC, Intel Xeon).", "single points in HSE06, DD-PBE0, HISS, with the search for lower states, in our DFT code, 27 runs (173 to 174 atoms): 39 to 82 s each on one H100.", "HSE06 relaxation and single point, in our DFT code, 11 runs (173 to 174 atoms): 22 to 32 s each on one H100.", "rough r²SCAN relaxations of a search, in our DFT code (174 atoms): 54 s on 8 vCPUs (AMD EPYC).", "single points in r²SCAN, HSE06, DD-PBE0, HISS, with the search for lower states, in our DFT code (174 atoms): 160 s on one H100.", "single points in HSE06, with the search for lower states, in our DFT code (174 atoms): 41 s on one H100.", "the whole cell's rough r²SCAN force constants, by finite differences, in our DFT code, 24 runs (173 atoms): 127 to 221 s each on one H100.", "r²SCAN saddle search and single point, in our DFT code, 16 runs (173 atoms): 186 to 622 s each on 8 vCPUs (AMD EPYC, Intel Xeon).", "HSE06 saddle search and single point, in our DFT code, 15 runs (173 atoms): 28 to 51 s each on one H100.", "the molecule O₂ in each method, in our DFT code (2 atoms): 68 s on one H200."]}